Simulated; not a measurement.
{"formula": "Sr5Zn2", "space_group": "C2/c", "property": "magnetic moments under pressure", "method": {"name": "r²SCAN, from cells of slightly less and more volume with the shape and atoms relaxed, at 0 K", "program": "dft", "known_error": "In our tests of r²SCAN on three strongly magnetic metals, the net moment's fall with pressure was within 12% of the measured one in two of them, but three times too small in YFe₂, and in 29 crystals whose d ln m/d ln V was 1 or more, another meta-GGA found no magnetic order in half, and typically differed by a factor of two in the rest."}, "notes": ["The remaining notes are on the crystal's structure and ground state.", "r²SCAN can give a metal moments that are too large, or that the real one lacks, and can choose the wrong order."], "caution": "Some of these results are doubtful; see the notes after them.", "values": {"log_moment_slope_with_log_volume": -1.17, "hydrostatic_bulk_modulus_GPa": 16.5}, "structure": {"cell": {"a": 18.84, "b": 7.526, "c": 8.336, "beta": 97.64}, "sites": [["Sr", "4e", 0, 0.0753, 0.25], ["Sr", "8f", 0.0916, 0.3977, 0.9207], ["Sr", "8f", 0.2168, 0.0823, 0.3113], ["Zn", "8f", 0.1115, 0.2026, 0.5794]], "relaxed_in": "r²SCAN", "starting_structure": "a calculated one from the Alexandria database"}, "ground_state": {"method": "r²SCAN", "program": "dft", "energy_above_hull_meV_per_atom": 23, "magnetic_order": "ferromagnetic", "kind_of_order_is_decided_in_this_method": false}, "notes_on_the_results": {"notes": ["With 2% less and more volume (steps of 0.02 in ln V), and the shape and atoms relaxed, in the same magnetic order, the pressure changes by +0.34 and −0.32 GPa, which is a bulk modulus of 16.5 GPa. Each 1% of volume changes a by 0.41%, b by 0.28% and c by 0.31%, and the angles too.", "The integral of the spin density's size, which is 0.33 μB per atom, changes by +2.25% when squeezed and by −2.43% when stretched, so d ln m/d ln V is −1.17. The net moment changes by +0.054 and −0.063 μB per formula unit.", "Its elastic constants didn't settle whether the structure is mechanically stable, and these results are for it with its symmetry kept.", "The remaining notes are on the crystal's structure and ground state.", "The magnetic order is undecided, since a rougher run with opposed spins, which are slight within the atomic spheres, ended near or below parallel spins and wasn't followed up."]}, "run_times": {"this_property": ["r²SCAN relaxation in a fixed cell, 9 runs (14 atoms, 162 k-points, spin-polarised): from 93 s (1 step) to 6.1 min (3 steps) on 16 vCPUs (AMD EPYC), summing to 25 min."]}}